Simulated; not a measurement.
{"formula": "BaPtS2", "space_group": "Cmcm", "property": "Seebeck coefficient against doping and temperature", "of": {"carriers": "holes"}, "method": {"name": "Boltzmann equation at a constant relaxation time, on HSE06's bands with spin–orbit coupling, as our own script fitted them to its levels and r²SCAN's", "program": "The DFT code and BoltzTraP2 26.3.1", "known_error": "In our tests on 16 doped crystals with gaps under 1 eV in r²SCAN, it missed 66 measured coefficients by 20 μV/K in the median, and nine in ten by under 70."}, "notes": ["BoltzTraP2 interpolated the bands from 445 k-points that symmetry leaves distinct, and misses further points near the edges by about 1 meV.", "Each mass is that of one parabolic band with as many holes and the same conductivity or Seebeck coefficient. Those are of the holes alone, and count the undoped crystal's own among them.", "While one sign of carrier conducts, the coefficient depends on how the relaxation time changes with energy, and not on its length. The second set of values has scattering in proportion to the density of states, which in doped crystals missed measurements by more, nearly always falling short, and sometimes had the wrong sign.", "The highest power factor is sought among the dopings of 10¹⁷ to 10²¹ per cm³ that give the coefficient the carriers' own sign, and leave the Fermi level within 0.5 eV of the gap.", "Doping only moves the Fermi level in the static crystal's bands, which is crude at 10²¹ per cm³. Phonon drag and polarons are left out, and whether the crystal can be so doped or so heated isn't calculated."], "caution": "Some of these results are doubtful; see the notes after them.", "values": {"net_doping_per_cm3": [1e+18, 1e+19, 1e+20, 1e+21], "seebeck_coefficient_microvolt_per_K": {"300 K": [633, 435, 238, 67], "600 K": [695, 497, 299, 103], "900 K": [292, 514, 326, 124]}, "seebeck_coefficient_with_scattering_by_density_of_states_microvolt_per_K": {"300 K": [611, 413, 219, 82], "600 K": [692, 500, 304, 127], "900 K": [-55, 508, 344, 150]}, "seebeck_coefficient_by_axis_microvolt_per_K": {"a": {"300 K": [602, 403, 203, -11], "600 K": [631, 437, 236, 15], "900 K": [-470, 369, 254, 36]}, "b": {"300 K": [593, 396, 210, 101], "600 K": [506, 525, 334, 167], "900 K": [-698, -229, 386, 216]}, "c": {"300 K": [635, 437, 241, 69], "600 K": [698, 500, 302, 105], "900 K": [444, 521, 329, 126]}}, "conductivity_over_relaxation_time_1e18_per_ohm_m_s": {"300 K": [0.034, 0.34, 3.4, 30], "600 K": [0.031, 0.31, 3.1, 28], "900 K": [0.056, 0.3, 2.9, 27]}, "conductivity_over_relaxation_time_by_axis_1e18_per_ohm_m_s": {"a": {"300 K": [0.0066, 0.066, 0.63, 2.7], "600 K": [0.0042, 0.042, 0.39, 2.0], "900 K": [0.018, 0.031, 0.27, 1.5]}, "b": {"300 K": [8.7e-05, 0.00085, 0.0075, 0.064], "600 K": [8.4e-05, 0.00075, 0.0074, 0.084], "900 K": [0.0082, 0.002, 0.0091, 0.11]}, "c": {"300 K": [0.095, 0.95, 9.4, 86], "600 K": [0.089, 0.89, 8.9, 83], "900 K": [0.14, 0.85, 8.4, 79]}}, "undoped_seebeck_coefficient_microvolt_per_K": {"600 K": -109, "900 K": -94}, "undoped_seebeck_coefficient_with_scattering_by_density_of_states_microvolt_per_K": {"600 K": -639, "900 K": -344}, "undoped_seebeck_coefficient_by_axis_microvolt_per_K": {"a": {"600 K": -747, "900 K": -629}, "b": {"600 K": -892, "900 K": -660}, "c": {"600 K": 188, "900 K": 124}}, "undoped_conductivity_over_relaxation_time_1e18_per_ohm_m_s": {"600 K": 0.0014, "900 K": 0.051}, "undoped_conductivity_over_relaxation_time_by_axis_1e18_per_ohm_m_s": {"a": {"600 K": 0.0007, "900 K": 0.028}, "b": {"600 K": 0.00052, "900 K": 0.015}, "c": {"600 K": 0.0029, "900 K": 0.11}}, "undoped_carriers_of_each_sign_per_cm3": {"600 K": 1.8e+16, "900 K": 7.3e+17}, "fermi_level_below_the_valence_band_top_eV": {"300 K": [-0.13, -0.07, -0.01, 0.11], "600 K": [-0.31, -0.19, -0.07, 0.1], "900 K": [-0.48, -0.33, -0.14, 0.09]}, "conductivity_mass_in_electron_masses": {"300 K": [0.83, 0.83, 0.84, 0.95], "600 K": [0.91, 0.91, 0.91, 0.99], "900 K": [0.97, 0.97, 0.97, 1.0]}, "seebeck_mass_in_electron_masses": {"300 K": [3.0, 2.9, 2.9, 2.3], "600 K": [2.4, 2.4, 2.4, 1.9], "900 K": [2.0, 2.0, 1.9, 1.6]}, "highest_power_factor_over_relaxation_time_1e10_W_per_m_K2_s": {"300 K": 22, "600 K": 39, "900 K": 49}, "doping_at_that_power_factor_per_cm3": {"300 K": 3e+20, "600 K": 4e+20, "900 K": 5e+20}, "seebeck_coefficient_at_that_power_factor_microvolt_per_K": {"300 K": 163, "600 K": 178, "900 K": 183}, "gap_of_these_bands_eV": 0.92}, "structure": {"cell": {"a": 6.713, "b": 10.636, "c": 5.701}, "sites": [["Ba", "4c", 0, 0.3483, 0.25], ["Pt", "4a", 0, 0, 0], ["S", "8g", 0.238, 0.095, 0.25]], "relaxed_in": "r²SCAN+rVV10", "starting_structure": "a calculated one from the Alexandria database"}, "ground_state": {"method": "r²SCAN+rVV10", "program": "dft", "energy_above_hull_meV_per_atom": 77, "magnetic_order": "none"}, "notes_on_the_results": {"notes": ["The bands are r²SCAN's, corrected by a fit to HSE06's own levels at 45 k-points. Near the edges the fit misses a point that is left out of it by about 1 meV, on average.", "The bands have a gap of 0.92 eV, against a gap of 0.21 eV in r²SCAN with spin–orbit coupling. HSE06 was made self-consistent on a thin k-mesh, which can widen a narrow gap by about 0.05 eV.", "Within 0.3 eV of their top, the valence bands have maxima at Γ (one valley).", "The undoped crystal's own electrons and holes change the coefficient by 10 μV/K or more up to 10¹⁹ per cm³ at 900 K, and the second set's often at heavier doping and lower temperature too. Those values hang on the gap, and on giving electrons and holes the same relaxation time.", "The undoped values hang on the gap, and the coefficient above all on the assumption that electrons and holes have the same relaxation time. At 600 K they hold only for a perfect crystal, since a real one's defects can outnumber so few carriers. At 300 K the gap is too wide for the sums to give them.", "The values without an axis are for grains of all orientations side by side. It can conduct under 5% as well along a and along b as it does at best, so the coefficient there is of little use, and a few carriers of the other sign can set it.", "The remaining notes are on the crystal's structure and ground state.", "In r²SCAN+rVV10, a gap as narrow as this crystal's is often half the real one, or less."]}, "run_times": {"this_property": ["r²SCAN single point, 2 runs (8 atoms): 6 s (48 k-points) and 10 s (192 k-points) on 4 vCPUs (AMD EPYC).", "r²SCAN single point with band energies, 2 runs (8 atoms, 120 k-points): 8 s (bands at 5 k-points) and 20 s (bands at 108 k-points) on 4 vCPUs (AMD EPYC).", "r²SCAN+SOC single point with band energies, 8 runs (8 atoms, 105 k-points): from 5 s (bands at 8 k-points) to 41 s (bands at 98 k-points) on 16 vCPUs, summing to 2.9 min.", "Gaussian-process model of a hybrid's correction to the bands, 3 runs: 1 s each on 4 vCPUs (Intel Xeon), summing to 3 s.", "HSE06+SOC single point with band energies, 2 runs (8 atoms, 3×3×3 k-mesh, light settings): 99 s (bands at 16 k-points) and 2.6 min (bands at 21 k-points) on 16 vCPUs (Intel Xeon).", "BoltzTraP2, band interpolation and Boltzmann transport (8 atoms, 5 bands, 445 irreducible k-points): 7 s on 4 vCPUs (Intel Xeon).", "BoltzTraP2, band interpolation and search for valleys (8 atoms, 5 bands, 445 irreducible k-points): 5 s on 4 vCPUs (Intel Xeon).", "Together these used 1.9 vCPU-hours."]}}